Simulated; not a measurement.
{"formula": "VNi3Pt", "space_group": "Cm", "property": "magnetocrystalline anisotropy and orbital moments", "method": {"name": "r²SCAN with spin–orbit coupling, in the projected form, by second variation, summed by tetrahedra, without the spins' canting", "program": "dft", "known_error": "On 20 ferromagnetic metals in our tests, given their measured structures and orders, it had the measured easy direction for 16 and the anisotropy constant within a factor of two for 10, but another order can reverse its sign. r²SCAN has no unique form for spins that can tilt. On 60 random magnets with small cells, in the DFT code but with smearing, older PAW data and coarser k-meshes, the spin–orbit part in its multicollinear form, which we trust less, differed from the projected form's by a median of 21%, and had the other sign for 6."}, "notes": ["The anisotropy field is 2K/M, the magnetic hardness is √(K/μ₀M²), and the bound on the energy product is for a coercivity as large as that field.", "With so heavy an element, second variation can be a third off a self-consistent result.", "The anisotropy is for 0 K, and includes the dipolar energy. We haven't tested the orbital moments against measurements."], "caution": "The crystal's structure or ground state is in some doubt; see the notes after the results.", "values": {"anisotropy_constant_MJ_per_m3": 0.24, "anisotropy_energy_meV_per_magnetic_atom": 0.022, "easy_axis": "b", "hard_axis": "[−0.05 0 1]", "direction_is_clear_of_the_k_point_error": true, "anisotropy_field_T": 2.9, "magnetic_hardness_parameter": 2.6, "bound_on_the_energy_product_kJ_per_m3": 9, "spin_magnetisation_T": 0.21, "orbital_moments_μB": {"spins along b": {"V": -0.006, "Ni1": 0.022, "Ni2": 0.018, "Ni3": 0.024, "Pt": 0.034}, "spins along [0.96 0 1]": {"V": -0.008, "Ni1": 0.017, "Ni2": 0.021, "Ni3": 0.033, "Pt": 0.044}}}, "structure": {"cell": {"a": 8.119, "b": 3.577, "c": 5.777, "beta": 134.85}, "sites": [["V", "2a", 0, 0, 0], ["Ni", "2a", 0.2059, 0, 0.6101], ["Ni", "2a", 0.3967, 0, 0.1862], ["Ni", "2a", 0.6139, 0, 0.8067], ["Pt", "2a", 0.8027, 0, 0.4027]], "relaxed_in": "r²SCAN", "starting_structure": "a calculated one from the Alexandria database"}, "ground_state": {"method": "r²SCAN", "program": "dft", "energy_above_hull_meV_per_atom": 51, "magnetic_order": "ferrimagnetic"}, "notes_on_the_results": {"notes": ["In the calculated order, spins are opposed in all of the Ni3–V pairs at 2.48 Å and in none of the Ni2–Ni3 pairs at 2.49 Å. An element's sites are numbered as they come in the structure. The real crystal's pattern can be another.", "Spin–orbit coupling is added to the collinear state by second variation. In r²SCAN the spin moments within atomic spheres are V −0.24, Ni1 0.47, Ni2 0.42, Ni3 0.46, Pt 0.10 μB. The magnetic atoms are taken to be those of V, Ni1, Ni2 and Ni3.", "The easiest direction is b. Spins along [0.96 0 1] cost 0.0223 meV per magnetic atom more, and along [−0.05 0 1], the hardest, 0.3308. The barrier between the first two is K = 0.240 MJ/m³, to within about 0.106 from the k-points and how they are summed.", "In meV per magnetic atom, the energy along [0.96 0 1] less that along b is made of +0.0114 from spin–orbit coupling in second variation with smearing, +0.0107 from removing the smearing and +0.0002 from the dipolar fields between the atoms (without a sample's shape). Half the change in each element's spin–orbit energy is V −0.0023, Ni +0.0250, Pt −0.0041. That splits what two elements cause together equally between them, and would add up to the first part if second order were exact. Here the shares add up to +0.0186, which is far from it, so they are at best a rough guide to which element causes the anisotropy.", "Orbital moments are means over a site's atoms, projected on orthogonalised (Löwdin) atomic orbitals, in second variation, and positive where parallel to the atom's spin.", "The dipolar part is summed over the spin density of the run without spin–orbit coupling. It leaves out each atom's field on itself, taking an atom to be all the points that lie nearest to it.", "In its projected form, r²SCAN sees the spin density only along the direction that is being tested, so a tilt of the spins away from that direction has no exchange field. Symmetry lets the spins cant when they lie along some of these directions. The projected form leaves out the energy of that canting, which can exceed the whole anisotropy, and reverse its sign.", "The finest k-mesh has 23,328 points. The directions' energies are summed on it by tetrahedra, which have no smearing but converge more slowly with the k-mesh. The density, the spin and orbital moments and the elements' shares have a Gaussian smearing of 0.1 eV. The PAW data and the cutoff, of 627 eV, are the defaults of the DFT code.", "The remaining notes are on the crystal's structure and ground state.", "DFT often gives a metal weak moments that the real one lacks, so this one's may not be real."]}, "run_times": {"this_property": ["r²SCAN single point (5 atoms, 864 k-points, spin-polarised): 33 s on 8 vCPUs (Intel Xeon).", "NumPy and SciPy, dipolar sum over the spin density: 2 s on 8 vCPUs (Intel Xeon).", "r²SCAN single point with force-theorem magnetic anisotropy, continued from the converged state, 2 runs (5 atoms, 864 k-points, spin-polarised): 5.5 min (6,912-point k-mesh for the non-self-consistent bands) and 14 min (23,328-point k-mesh for the non-self-consistent bands) on 8 vCPUs (Intel Xeon).", "Together these used 2.7 vCPU-hours."]}}